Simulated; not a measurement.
{"step": "ScCl3* + AlH2* → AlH2Cl* + ScCl2*", "face": "Al₃Sc(111)", "about": "Part of a network of reactions for the thermal atomic layer deposition of Al3Sc on itself. The slab was cut from the crystal at rev-vdW-DF2's lattice (a = 4.094 Å), and is 7.3 Å thick, with its lowest 50% of atoms held and Al and Sc outermost. In rev-vdW-DF2 it had the lowest surface energy of 9 endings of 5 low-index faces that aren't polar, each in its smallest cell, at chemical potentials midway between those of the film's equilibria with its two neighbouring solids. In rev-vdW-DF2's tests of this slab with Cl, CO and an adatom, a finer k-mesh than the energies' moved an energy of adsorption by up to 0.03 eV (2.3%), a wider cell (where the site was the same) by 0.04 eV (2.8%), and more held layers by 0.11 eV (7.6%), where the percentages are of those energies' mean size.", "method": "Plane-wave PAW DFT in our DFT code. rev-vdW-DF2 made the structures and vibrations, from starts that learned potentials proposed, and r²SCAN+rVV10, optB88-vdW and RPBE are single points on those structures. optB88-vdW is close kin to rev-vdW-DF2, so their agreement shows little, and RPBE has no dispersion, so it binds large fragments too weakly. A star marks what is adsorbed. Each fragment is alone in its cell on a clean face, where a film that grows is crowded and rough. Energies are electronic, with no zero-point energy unless they say so. The slab is Al48Sc16, with its lowest 32 atoms held, in a cell of 1.16 nm² by 25 Å, with a dipole correction. Its k-mesh is 2×2 shifted for structures and 3×3 shifted for energies, which are extrapolated from a Gaussian smearing of 0.2 eV. Each energy had a search for lower electronic states. rev-vdW-DF2's also tested for a magnet, and the other methods have spin only where it found one. Wavenumbers are with the slab held still, so by the reduced mass the stretch of a bond to one of its atoms is too low, by up to about half where that atom is much the lighter. Reactants and products are each at their lowest found, and apart, from runs that aren't among those timed here. For a metal complex that any cycle doses, a whole silane, H2, O2, O3 and N2O, that is only among the forms in which it lands from the gas. Atoms count as bonded within 1.22 times the sum of their covalent radii plus 0.1 Å, and hollows of different stacking aren't told apart.", "search": "The learned potential PET-MAD began 18 scans and 40 guesses with the bonds half made, and refined the lowest, which it also tried at 24 other places. Another learned potential climbed from 32 copies of the lowest tops. DFT tried 3 of the lowest paths, and a lower one may exist. Moves between sites and conformers are taken to be faster than the step. One calculator jumped between all these structures, which is the likely cause of any warning on its trajectory's energy.", "known_errors": ["Against 15 barriers of small molecules on Ru, Rh, Ir and NiAl, derived from measurements (three are those of functionals that match molecular beams, one of them RPBE), the mean absolute error was 0.41 eV (46% of the mean size) in rev-vdW-DF2, 0.50 (55%) in r²SCAN+rVV10, 0.35 (39%) in optB88-vdW and 0.16 (18%) in RPBE. On average rev-vdW-DF2 put the 7 from the gas 0.56 eV (77%) too low, the 5 splittings on the surface 0.29 eV (31%) too low and the 3 recombinations 0.28 eV (22%) too high. In rev-vdW-DF2, 29 differences between them of over 0.2 eV (0.87 on average) were 58% off, and 86% had the right sign. So rev-vdW-DF2 missed our pass mark (0.2 eV and 25%, with differences under 50% off and 85% right in sign). RPBE met it. Trends between faces are barely tested. No measured case had a halogen, a precursor or a large ligand, or was on Mo or a silicide.", "In all 26 whole reactions that were checked against tabulated enthalpies (of metal halides, carbonyls and RuO₄), all four methods put the way from the gaseous precursor to the film too far uphill, by a mean 1.6 to 1.9 eV a molecule (47% to 57% of the mean size). Their spread doesn't show this error, and how it's shared among the steps is unknown.", "A random 162 steps were searched again on PET-MAD alone, about three times as hard and from another seed. In rev-vdW-DF2 its top was over 0.1 eV lower (about 14% of a typical barrier) in 24, and that much higher in 11. Only 10 of the lower ones were converged saddles that lead to the products, and those were at most 0.5 eV lower.", "As a test of the program alone, VASP made r²SCAN+rVV10 single points on the same structures for 1099 steps of smaller fragments without spin. Its barriers differed from our DFT code's by a mean 0.004 eV (0.6% of their mean size), and by at most 0.03."], "outcome": "The top is a saddle that was converged on DFT's forces, with a negative curvature along its mode. DFT relaxations from its two sides gave the structures before and after it. Those could stop at 0.05 eV/Å, so either may be a shelf and no true minimum. It's the highest point of a path of several stages, not all of which DFT followed.", "top_above_the_reactants_eV": {"rev-vdW-DF2": 0.68, "r²SCAN+rVV10": 0.65, "optB88-vdW": 0.7, "RPBE": 0.71, "range": "0.06 eV, 9% of their mean size (0.05 eV without RPBE)"}, "reaction_energy_eV": {"rev-vdW-DF2": 0.98, "r²SCAN+rVV10": 0.95, "optB88-vdW": 1.01, "RPBE": 0.79, "range": "0.22 eV, 24% of their mean size (0.06 eV without RPBE)", "signs": "agree"}, "rates": {"about": "By transition-state theory, at kT/h over the highest in free energy of the top and the two sides, with no tunnelling, diffusion or count of equivalent paths. Where two fragments meet, a constant is per site, and is to be multiplied by both coverages. The adsorbate's atoms vibrate harmonically on a rigid slab, with imaginary modes and those under 50 cm⁻¹ raised to that, which understates the entropy of what is loosely bound.", "°C": [200, 300, 400], "forward": {"rev-vdW-DF2_zero_point_change_to_the_top_eV": 0.0, "rev-vdW-DF2_prefactor_over_the_top_at_300_°C_per_s": "3.3e+12", "log10_rate_constant_per_s": {"rev-vdW-DF2": [2.6, 4.5, 5.8], "r²SCAN+rVV10": [3.0, 4.8, 6.1], "optB88-vdW": [2.3, 4.3, 5.6], "RPBE": [4.6, 6.2, 7.2], "range": [2.3, 1.9, 1.6], "range_without_RPBE": [0.7, 0.5, 0.5]}}, "backward": {"rev-vdW-DF2_zero_point_change_to_the_top_eV": -0.01, "rev-vdW-DF2_prefactor_over_the_top_at_300_°C_per_s": "2.3e+12", "log10_rate_constant_per_s": {"rev-vdW-DF2": [13.0, 13.1, 13.1], "r²SCAN+rVV10": [13.0, 13.1, 13.1], "optB88-vdW": [13.0, 13.1, 13.1], "RPBE": [13.0, 13.1, 13.1], "range": [0.0, 0.0, 0.0], "range_without_RPBE": [0.0, 0.0, 0.0]}}}, "in_rev-vdW-DF2": {"apart": {"ScCl3*": "Sc to 3 Al; Cl to 1 Sc (×3)", "AlH2*": "Al to 2 Al and 1 Sc; H to 1 Sc", "AlH2Cl*": "Al to 2 Al and 1 Sc; H to 1 Al; H to 1 Sc", "ScCl2*": "Sc to 3 Al and 2 Sc; Cl to 1 Sc (×2)"}, "along_the_path": {"before": {"eV_against_the_top_on_the_structures_mesh": -0.06, "parting_Sc1–Cl4_Å": 2.56, "forming_Cl4–Al5_Å": 3.71, "bonded": "Sc to 3 Al and 2 Sc; Cl to 1 Sc (×3); Al to 3 Al"}, "top": {"eV_against_the_top_on_the_structures_mesh": 0.0, "parting_Sc1–Cl4_Å": 2.62, "forming_Cl4–Al5_Å": 2.94, "bonded": "Sc to 3 Al and 1 Sc; Cl to 1 Sc (×3); Al to 3 Al and 1 Sc"}, "after": {"eV_against_the_top_on_the_structures_mesh": -0.17, "parting_Sc1–Cl4_Å": 2.8, "forming_Cl4–Al5_Å": 2.34, "bonded": "Sc to 3 Al and 1 Sc; Cl to 1 Sc (×3); Al to 2 Al and 1 Sc"}}, "at_the_top": {"bonds_to_the_slab_Å": {"Sc1–Al(s)": [2.82, 2.94, 2.95], "Sc1–Sc(s)": [3.71], "Cl2–Sc(s)": [2.6], "Cl3–Sc(s)": [2.56], "Cl4–Sc(s)": [2.59], "Al5–Al(s)": [2.65, 2.76, 2.96], "Al5–Sc(s)": [3.41]}, "own_bonds_Å": {"Sc1–Cl2": 2.52, "Sc1–Cl3": 2.57, "Sc1–Cl4": 2.62, "Sc1–Al5": 3.1, "Sc1–H6": 1.99, "Al5–H6": 1.66, "Al5–H7": 1.6}, "bader_charge_e": -0.52, "bader_charges_e": {"Sc1": 1.57, "Cl2": -0.72, "Cl3": -0.72, "Cl4": -0.74, "Al5": 1.49, "H6": -0.71, "H7": -0.68}, "work_function_eV": {"clean": 4.43, "with_it": 4.9}, "d_band_centre_of_the_bonded_atoms_when_clean_eV": 1.95, "largest_move_of_a_slab_atom_Å": 0.38, "wavenumbers_cm-1": "83i 60 67 71 83 113 142 157 163 164 178 225 235 242 282 337 466 695 1035 1637 1825", "structure_Å": "Sc1 0.00 0.00 2.02; Cl2 -2.16 -1.18 2.60; Cl3 1.69 -1.88 2.46; Cl4 -0.42 2.53 2.60; Al5 2.41 1.95 2.01; H6 1.67 0.71 2.82; H7 3.15 2.81 3.13; Sc(s) 2.67 -1.71 0.10; Al(s) -0.15 -1.81 -0.29; Al(s) -1.68 0.87 -0.25; Al(s) 1.38 0.82 -0.30; Sc(s) -2.95 -1.64 0.17; Sc(s) -0.13 3.22 0.12; Al(s) 2.74 3.40 -0.18; Al(s) 4.24 0.78 0.00"}}, "notes": ["In rev-vdW-DF2, r²SCAN+rVV10, optB88-vdW, RPBE the top lies below the reactants or the products, so the barrier is only the rise to the higher of those."], "run_times": ["a search for a fragment's poses with the learned potential PET-MAD (68 atoms): 501 s on 16 vCPUs (AMD EPYC).", "a search for a step's saddles with the learned potential PET-MAD (71 atoms): 1,165 s on 16 vCPUs (AMD EPYC).", "rev-vdW-DF2 search for a saddle and its ends in our DFT code, with the learned potential PET-MAD choosing the steps, 2 runs (71 atoms): 319 to 1,280 s each on 16 vCPUs (AMD EPYC).", "rev-vdW-DF2 relaxation of a slab in our DFT code (64 atoms): 17 s on 16 vCPUs (AMD EPYC).", "rev-vdW-DF2 single point on a slab in our DFT code, with a search for lower electronic states, 3 runs (64 to 71 atoms): 14 to 304 s each on 16 vCPUs (AMD EPYC, Intel Xeon).", "r²SCAN+rVV10 single point on a slab in our DFT code, with a search for lower electronic states, 2 runs (64 to 71 atoms): 59 to 112 s each on 16 vCPUs (AMD EPYC).", "optB88-vdW single point on a slab in our DFT code, with a search for lower electronic states, 2 runs (64 to 71 atoms): 23 s each on 16 vCPUs (AMD EPYC).", "RPBE single point on a slab in our DFT code, with a search for lower electronic states, 2 runs (64 to 71 atoms): 12 to 21 s each on 16 vCPUs (AMD EPYC).", "searches for saddles and their ends with a learned potential, and not DFT (71 atoms): 25 s on one shared H100.", "rev-vdW-DF2 force constants of an adsorbate by finite differences in our DFT code, 2 runs (71 atoms): 156 to 295 s each on 16 vCPUs (AMD EPYC)."]}